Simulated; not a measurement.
{"formula": "Ba2CdUO6", "space_group": "Fm-3m", "property": "band gap", "method": {"name": "HSE06, without phonons or spin–orbit coupling, but for the values that name the coupling", "program": "dft", "known_error": "In our three tests on gaps that end in an empty f level, HSE06 without spin–orbit coupling lay 0 to 1.1 eV above the measured optical gap."}, "notes": ["The change that spin–orbit coupling makes to the gap is from HSE06 made self-consistent with it.", "The remaining notes are on the crystal's structure and ground state.", "A real form can lie above another if it is made at high pressure or temperature. DFT can also misrank two forms, as r²SCAN puts rutile above anatase, and hcp Co above bcc."], "caution": "The crystal's structure or ground state is in some doubt; see the notes after the results.", "structure": {"cell": {"a": 8.651}, "sites": [["Ba", "8c", 0.25, 0.25, 0.25], ["Cd", "4a", 0, 0, 0], ["U", "4b", 0.5, 0.5, 0.5], ["O", "24e", 0.2606, 0, 0]], "relaxed_in": "r²SCAN", "starting_structure": "a calculated one from the Materials Project"}, "values": {"band_gap_eV": 3.66, "gap_type": "direct", "valence_top_at": "L", "conduction_bottom_at": "L", "least_direct_gap_eV": 3.66, "band_gap_with_spin_orbit_eV": 3.32, "gap_type_with_spin_orbit": "indirect, but nearly direct", "least_direct_gap_with_spin_orbit_eV": 3.33}, "ground_state": {"method": "r²SCAN", "program": "dft", "energy_above_hull_meV_per_atom": 20, "band_gap_eV": 2.03, "band_gap_with_spin_orbit_eV": 1.7, "magnetic_order": "none"}, "notes_on_the_results": {"notes": ["The remaining notes are on the crystal's structure and ground state.", "The crystal lies 20 meV per atom above another structure of this formula, one from OQMD in space group C2/m."]}, "run_times": {"this_property": ["HSE06 single point with band energies, 2 runs (10 atoms, bands at 2 k-points): 20 s (3×3×3 k-mesh) and 28 s (4×4×4 k-mesh) on 16 vCPUs (AMD EPYC).", "HSE06+SOC single point with band energies (10 atoms, 3×3×3 k-mesh, bands at 2 k-points): 62 s on 16 vCPUs (AMD EPYC).", "Together these used 29 vCPU-minutes."]}}